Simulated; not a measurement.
{"formula": "Mg3Au2Zn2", "space_group": "Cmmm", "property": "optical response and colour of a metal", "method": {"name": "r²SCAN", "program": "dft", "known_error": "In our tests on 21 metals, its reflectance near 633 nm missed the measured one by 4 percentage points in the median, but by 19 to 28 in copper, TiN and AuAl₂, and in an earlier test by 38 in VN."}, "notes": ["The spectrum is that of independent particles, without local fields or spin–orbit coupling. The free electrons' damping isn't calculated, but taken as 0.1 eV. The transitions between bands are smeared by 0.1 eV, and their lifetimes, which would smooth peaks and dips, are left out.", "A reflectance is a flat surface's at normal incidence, and the colour is that of its mirror reflection in daylight. They and ε are means over polarisations. The film is free-standing and has that mean ε, and the sunlight is AM1.5G. The sphere is far smaller than the wavelength, and a value for a range is a mean over photon energy.", "r²SCAN puts the filled d bands of Au too high, so any transitions from them begin too low, in a true metal by some tenths of an eV.", "The lowest plasmon is taken as the first energy at which ε₁ rises through zero with an ε₂ under 2, or under 5 if that zero is sharp. The strongest peak of energy loss can lie far higher. Over 8 eV ε₁ often grazes zero, so the plasmon can be many eV wide, and another zero could have counted. Its energy hasn't been tested against measurement."], "structure": {"cell": {"a": 4.062, "b": 19.103, "c": 3.089}, "sites": [["Mg", "2a", 0, 0, 0], ["Mg", "4i", 0, 0.1533, 0], ["Au", "4j", 0, 0.4233, 0.5], ["Zn", "4j", 0, 0.2852, 0.5]], "relaxed_in": "r²SCAN", "starting_structure": "a calculated one from the Alexandria database"}, "values": {"unscreened_plasma_energy_of_free_electrons_eV": 7.4, "least_unscreened_plasma_energy_over_polarisations_eV": 6.07, "polarisation_of_plasmon_and_onset": "along a", "lowest_plasmon_eV": 10.48, "interband_onset_eV": null, "reflectance_percent": {"450 nm": 74, "550 nm": 80, "633 nm": 82, "650 nm": 82}, "permittivity_at_633_nm": {"ε1": -22, "ε2": 16}, "interband_ε2": {"0.5 eV": 98, "0.75 eV": 64, "1 eV": 49, "1.25 eV": 30, "1.5 eV": 22, "2 eV": 15, "3 eV": 7.6, "5 eV": 2.7}, "plasmonic_quality_−ε1/ε2_at_633_nm": 1.4, "colour_CIELAB": {"L*": 91, "a*": 1, "b*": 4, "C*": 4}, "sunlight_absorbed_by_an_opaque_piece_percent": 18, "daylight_through_a_10_nm_film_percent": 23, "width_of_hyperbolic_range_eV": 0.0, "absorption_of_a_small_sphere_in_water_um2_per_um3": {"400 to 700 nm": 12, "700 to 1350 nm": 1.9}, "mean_interband_ε2_from_800_to_2500_nm": 50}, "ground_state": {"method": "r²SCAN", "program": "dft", "energy_above_hull_meV_per_atom": 74, "magnetic_order": "none"}, "notes_on_the_results": {"notes": ["The free electrons' plasma energy is 7.40 eV (8.3 along a, 6.1 along b and 7.7 along c). The plasmon is given for light polarised along a, where the crystal conducts best. With the transitions between bands, the lowest plasmon lies at 10.48 eV, where that polarisation's ε₁ rises through zero and ε₂, with the free electrons' part, is 1.4.", "For light polarised along a, the ε₂ of the transitions between bands is already over 1 at 0.3 eV, the lowest energy that is looked at, so no onset is given. A clear window, in which it stays under 1 just above the plasmon, is looked for only where the plasmon lies under 5 eV.", "At 633 nm, by axis, ε is −21 + 9.7i along a, −21 + 29i along b and −24 + 10i along c. Depending on the polarisation, it reflects 84% along a, 75% along b and 86% along c, a contrast of 12 points by the unrounded values.", "The absorption of a small sphere of it in water has no strong, clear peak between 0.5 and 5 eV, but rises to 187 μm² per μm³ by 5 eV. The sphere's plasmon needs ε₁ near −3.5 and a small ε₂."]}, "run_times": {"this_property": ["r²SCAN single point with independent-particle optics (7 atoms, 576 k-points, 84 bands, k·p interpolation between the k-points): 73 s on 4 vCPUs (Intel Xeon)."]}}